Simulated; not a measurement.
{"formula": "CrCoH", "space_group": "Pmma", "property": "optical response and colour of a metal", "method": {"name": "r²SCAN", "program": "dft", "known_error": "In our tests on 21 metals, its reflectance near 633 nm missed the measured one by 4 percentage points in the median, but by 19 to 28 in copper, TiN and AuAl₂, and in an earlier test by 38 in VN."}, "notes": ["The spectrum is that of independent particles, without local fields or spin–orbit coupling. The free electrons' damping isn't calculated, but taken as 0.1 eV. The transitions between bands are smeared by 0.1 eV, and their lifetimes, which would smooth peaks and dips, are left out.", "A reflectance is a flat surface's at normal incidence, and the colour is that of its mirror reflection in daylight. They and ε are means over polarisations. The film is free-standing and has that mean ε, and the sunlight is AM1.5G. The sphere is far smaller than the wavelength, and a value for a range is a mean over photon energy.", "These are the figures of the magnetic order that is given, and can change much with that order. The plasma energy and colour can be far off if the moments are false. Its magnetic order, with its orbitals, has less symmetry than the structure, and so adds to any difference between polarisations. Domains, or warmth, would average that part out.", "The lowest plasmon is taken as the first energy at which ε₁ rises through zero with an ε₂ under 2, or under 5 if that zero is sharp. The strongest peak of energy loss can lie far higher. Over 8 eV ε₁ often grazes zero, so the plasmon can be many eV wide, and another zero could have counted. Its energy hasn't been tested against measurement.", "The remaining notes are on the crystal's structure and ground state.", "r²SCAN can give a metal moments that are too large, or that the real one lacks, and can choose the wrong order.", "r²SCAN puts the magnetic metals Cr, Fe and Co too low in energy beside many of their compounds, so this crystal's energy above the hull may be too high."], "caution": "The crystal's structure or ground state is in some doubt; see the notes after the results.", "values": {"unscreened_plasma_energy_of_free_electrons_eV": 2.7, "polarisation_of_plasmon_and_onset": "along c", "lowest_plasmon_eV": 16.8, "interband_onset_eV": null, "reflectance_percent": {"450 nm": 61, "550 nm": 60, "633 nm": 60, "650 nm": 60}, "permittivity_at_633_nm": {"ε1": 7.3, "ε2": 35}, "interband_ε2": {"0.5 eV": 39, "0.75 eV": 37, "1 eV": 35, "1.25 eV": 35, "1.5 eV": 35, "2 eV": 34, "3 eV": 25, "5 eV": 7.1}, "colour_CIELAB": {"L*": 82, "a*": 0, "b*": -2, "C*": 2}, "sunlight_absorbed_by_an_opaque_piece_percent": 40, "daylight_through_a_10_nm_film_percent": 12, "width_of_hyperbolic_range_eV": null, "absorption_of_a_small_sphere_in_water_um2_per_um3": {"400 to 700 nm": 8.4, "700 to 1350 nm": 3.0}, "mean_interband_ε2_from_800_to_2500_nm": 36}, "structure": {"cell": {"a": 4.216, "b": 2.653, "c": 4.452}, "sites": [["Cr", "2e", 0.25, 0, 0.196], ["Co", "2f", 0.25, 0.5, 0.6635], ["H", "2b", 0, 0.5, 0]], "relaxed_in": "r²SCAN", "starting_structure": "a calculated one, made by putting other elements into a structure from the Materials Project or the Crystallography Open Database and relaxing it with the learned potential PET-OMat"}, "ground_state": {"method": "r²SCAN", "program": "dft", "energy_above_hull_meV_per_atom": 79, "magnetic_order": "antiferromagnetic", "kind_of_order_is_decided_in_this_method": false}, "notes_on_the_results": {"notes": ["The free electrons' plasma energy is 2.70 eV (2.3 along a, 2.8 along b and 3.0 along c). The plasmon is given for light polarised along c, where the crystal conducts best. That polarisation's ε₁ first rises through zero at 0.37 eV, but with an ε₂ of 59 that is too damped to count as a plasmon. The lowest zero that is sharp, or has little loss, is the plasmon at 16.80 eV.", "For light polarised along c, the ε₂ of the transitions between bands is already over 1 at 0.3 eV, the lowest energy that is looked at, so no onset is given. A clear window, in which it stays under 1 just above the plasmon, is looked for only where the plasmon lies under 5 eV.", "At 633 nm, depending on the polarisation, it reflects 56% along a, 64% along b and 59% along c, a contrast of 8 points.", "The absorption of a small sphere of it in water has no strong, clear peak between 0.5 and 5 eV, but rises to 75 μm² per μm³ by 5 eV. The sphere's plasmon needs ε₁ near −3.5 and a small ε₂.", "From 7.35 eV to 7.91 eV, ε₁ is negative for one polarisation and positive for another, and that is the widest of several such stretches. But to count as hyperbolic it has to be larger in size than ε₂ in both, and no such range is 0.05 eV wide. Within that stretch it comes nearest at 7.60 eV, where ε is 0.65 + 4.3i along a, −0.27 + 3.8i along b and 0.22 + 3.9i along c.", "The order of its spins splits polarisations that the structure makes alike, so its contrast between polarisations and any hyperbolic range may owe something to that order, and aren't given as values.", "The remaining notes are on the crystal's structure and ground state.", "The magnetic order is undecided, since the lowest states are too close to rank with confidence.", "In its magnetic order, a distortion strains the crystal by up to 0.8% and shifts atoms by up to 0.03 Å, which is averaged out in the structure that is given."]}, "run_times": {"this_property": ["r²SCAN single point with independent-particle optics (12 atoms, 1,000 k-points, 142 bands, k·p interpolation between the k-points, spin-polarised): 6.4 min on 16 vCPUs (Intel Xeon)."]}}